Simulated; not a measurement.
{"formula": "CsPr(CO3)2", "space_group": "P-1", "property": "refractive index and optical absorption", "method": {"name": "r²SCAN by independent particles, moved to HSE06's gap, without excitons, local fields, phonons or spin–orbit coupling", "program": "our DFT code"}, "notes": ["The 4f electrons of Pr are held in the core, so every transition from or to them is missing, and the real crystal can absorb light below these onsets.", "The onsets share the error of HSE06's gap. In our tests on 19 crystals other than halides to which it gave over 6 eV, HSE06 missed the measured gap, mostly an edge of absorption, by 0.65 eV on average, and was usually too narrow.", "The remaining notes are on the crystal's structure and ground state.", "Pr is calculated as trivalent, with its 4f electrons held in the core, so their moment and levels are left out. Its PAW file is pslibrary's, regenerated with an added f projector that was set by agreement with VASP.", "Pr's filled 4f level can really lie above the anions' bands, and narrow the gap greatly.", "The gap in r²SCAN is usually too narrow, unless a real 4f level lies inside it."], "values": {"refractive_index_at_long_wavelengths": 1.67, "electronic_permittivity": 2.8, "refractive_index_at_589_nm": 1.69, "refractive_index_at_589_nm_by_polarisation": {"at 20° from b": 1.66, "at 40° from a": 1.68, "at 23° from c": 1.73}, "birefringence_at_long_wavelengths": 0.062, "birefringence_at_589_nm": 0.065, "abbe_number": 58, "onset_of_direct_absorption_at_1_per_μm_eV": 6.69, "onset_above_band_gap_eV": 0.22, "onset_of_direct_absorption_at_10_per_μm_eV": 7.57, "direct_absorption_at_589_nm_per_μm": 0, "efficiency_of_an_ideal_solar_cell_0.5_μm_thick_by_direct_absorption_percent": 0.0}, "structure": {"cell": {"a": 8.602, "b": 8.902, "c": 8.972, "alpha": 98.48, "beta": 96.2, "gamma": 115.22}, "sites": [["Cs", "2i", 0.2393, 0.1888, 0.0296], ["Cs", "2i", 0.2416, 0.029, 0.5356], ["Pr", "2i", 0.2443, 0.7146, 0.039], ["Pr", "2i", 0.2609, 0.5209, 0.548], ["C", "2i", 0.004, 0.7279, 0.7115], ["C", "2i", 0.0247, 0.2887, 0.7897], ["C", "2i", 0.4178, 0.6011, 0.2663], ["C", "2i", 0.4555, 0.8591, 0.7557], ["O", "2i", 0.0457, 0.6307, 0.6181], ["O", "2i", 0.0631, 0.421, 0.898], ["O", "2i", 0.0946, 0.8037, 0.8465], ["O", "2i", 0.105, 0.8505, 0.2025], ["O", "2i", 0.1132, 0.2968, 0.6843], ["O", "2i", 0.1321, 0.2553, 0.3379], ["O", "2i", 0.2775, 0.6153, 0.2892], ["O", "2i", 0.3965, 0.7258, 0.8174], ["O", "2i", 0.4438, 0.8313, 0.6098], ["O", "2i", 0.4702, 0.626, 0.1406], ["O", "2i", 0.4783, 0.9917, 0.1617], ["O", "2i", 0.4968, 0.5624, 0.3736]], "relaxed_in": "r²SCAN", "starting_structure": "a measured one from the Crystallography Open Database"}, "ground_state": {"method": "r²SCAN", "program": "our DFT code", "energy_above_hull_meV_per_atom": 0, "magnetic_order_without_4f_moments": "none"}, "notes_on_the_results": {"notes": ["Every transition is moved up by 1.25 eV, which makes the least direct gap 6.52 eV, as in HSE06. The band gap in HSE06 is 6.46 eV, and without phonons nothing is absorbed between the two.", "The transition across r²SCAN's least direct gap, at Γ, is forbidden or nearly so: its Kane energy 2|p|²/m is under 0.01 eV. The first transition at that point whose mean Kane energy is 1 eV or more lies 1.14 eV higher.", "Some polarisation reaches 1 per μm at 6.63 eV, and at 6.89 eV all of them do, a spread of 0.27 eV. The first polarisation lies at 29° from c and the last at 20° from b, 72° apart.", "Up to 14 eV, the mean ε₂, smoothed, has a peak of 4.0 at 8.7 eV."], "on_the_method": {"known_error": "We have no test with 4f electrons held in the core, and in our tests on 54 other crystals with direct gaps over 1.2 eV, it missed the refractive index measured below the gap by 3% on average."}}, "run_times": {"this_property": ["Our DFT code, HSE06 single point with band energies (40 atoms, 12 k-points, bands at 7 k-points): 5.2 min on 32 vCPUs (AMD EPYC).", "Our DFT code, r²SCAN single point with independent-particle optics, 2 runs (40 atoms, 36 k-points): 32 s (1 k-point for the optics, 98 empty bands) and 20 min (146 empty bands) on 16 vCPUs.", "Together these used 8.2 vCPU-hours."]}}